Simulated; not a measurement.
{"material": "amorphous Dy₀.₈Si₀.₂O₁.₆ on SiGe", "family": "amorphous insulators on silicon, germanium and other cubic channels", "design": {"channel": "SiGe", "host": "Dy", "guest": "Si", "share": 0.2, "nitrogen": 0}, "what": "one periodic stack of amorphous Dy₀.₈Si₀.₂O₁.₆ and SiGe(001), with two interfaces", "formula": "Dy36Ge44O88Si53", "method": "A stack is periodic, with two abrupt interfaces on SiGe(001), and has no native oxide, interlayer, hydrogen or fixed charge. The insulator has just enough extra anions to take the electrons of the faces' cut bonds. The channel is an unstrained, ordered cell of eight atoms, and not a random alloy. The insulator was melted and quenched between the faces by the learned potential PET-MAD, with every mass set to 25 u, under restraints that keep the channel whole, its back bonds free of anions, the anions apart and the film unpolarised. Then r²SCAN relaxed it for up to about eight steps at one k-point, with the channel's inner planes held, and lined up the two sides by the potentials at their atoms. The insulator's edges are medians over 6 cells of the glass alone, which PET-MAD quenched and r²SCAN relaxed. They are from PBE0 with 1/ε∞ of exact exchange, in one snapshot of PET-MAD's zero-point and 300 K vibrations. The channel's edges are HSE06's at r²SCAN's lattice, with the valence edge raised as spin–orbit coupling raises r²SCAN's. The code is our DFT code, but for the channel's lattice and spin–orbit shift and the glass's ε∞, which are VASP's.", "check_against_measurements": {"summary": "This method failed its check, against internal photoemission from one group on 12 channels and photoemission from seven groups on silicon. Between channels, a change in the insulator's conduction edge over the channel's valence edge was 0.68 eV off (root mean square), where 0.5 was allowed and predicting no change gives 0.70. A change of insulator was 0.69 eV off for electrons, against 0.64, and 0.87 for holes, against 0.92. Without silica, both were about twice as far off as predicting no change. Against internal photoemission, the conduction edges of insulators other than silica lay 0.5 eV too low on silicon, on average, and 0.5 eV too high on germanium. Barriers for holes were 0.7 eV too high on average, and Al₂O₃'s and HfO₂'s on silicon 0.9 to 2.3 eV too high. Nine of the alloy channels weren't compared, SiGe among them. The channel's gap, which the barrier for electrons subtracts, is unchecked, as are the density, the permittivity and the bonds.", "properties": {}}, "known_limit": "Where our DFT code holds a lanthanide's 4f shell in the core, it uses pslibrary's PAW files with an added f projector. That projector was set by agreement with VASP, so a repeat in VASP isn't wholly independent.", "caveats": ["The potential feels no long-range field, and it sets where the ions near the interface end up, and so the interface's dipole. Melting eight pairs again in r²SCAN moved their mean barriers by up to 0.7 eV, and the standard errors leave that out.", "A stack has a gap if r²SCAN gives it over 0.3 eV at its one k-point. The others are averaged in, and the mean is unsound if they are the majority.", "The learned potential treated Dy as Y. DFT has Dy with its 4f shell in the core, so the edges leave out any 4f levels.", "By our own rule, a cell is partly crystallised if its cations' strongest Bragg peak is over half a perfect crystal's. Glassy ones have 0.15 to 0.4 of it, and some lie between.", "The hybrid's gaps of these glasses can miss those of real films by about 2 eV either way. Silica's is 9.9 eV against a measured 8.9 (Afanas'ev and Stesmans, 2000)."], "this_stack": {"electron_barrier_ev": 2.489, "hole_barrier_ev": 2.751, "r2scan_gap_at_one_k_point_ev": 0.908}, "mean_of_all_stacks": {"electron_barrier_ev": 2.216, "hole_barrier_ev": 3.025, "percent_with_a_gap": 90.0}, "partly_crystallised": false, "strongest_bragg_peak_of_the_cations": 0.262, "mean_atom_of_the_channel_faces": {"bonds_to_insulator_anions": 2.0, "bonds_to_insulator_cations": 0.0, "bonds_along_the_face": 0.0, "share_with_under_four_bonds": 0.0}, "largest_force_left_ev_angstrom": 0.562, "quench_ps": 13.8, "structure_from_learned_potential": {"lattice_angstrom": [[11.106, 0.0, 0.0], [0.0, 11.106, 0.0], [0.0, 0.0, 32.205]], "sites_fractional": [["Si", 0.9814, 0.9817, 0.4359], ["Ge", 0.2515, 0.2726, 0.4242], ["Si", 0.0111, 0.5327, 0.4377], ["Ge", 0.225, 0.7433, 0.4378], ["Si", 0.5299, 0.0138, 0.4292], ["Ge", 0.7473, 0.2284, 0.4389], ["Si", 0.4731, 0.4825, 0.4394], ["Ge", 0.7729, 0.7761, 0.4242], ["Si", 0.1076, 0.3914, 0.3885], ["Ge", 0.3834, 0.1258, 0.3889], ["Si", 0.1185, 0.8787, 0.3906], ["Ge", 0.3781, 0.629, 0.3937], ["Si", 0.6206, 0.3756, 0.3964], ["Ge", 0.8823, 0.1241, 0.3905], ["Si", 0.6267, 0.8828, 0.3835], ["Ge", 0.8861, 0.6259, 0.3866], ["Si", 0.0023, 0.2515, 0.3462], ["Ge", 0.2477, 0.001, 0.3469], ["Si", 0.0066, 0.7534, 0.3444], ["Ge", 0.2473, 0.5073, 0.3467], ["Si", 0.5077, 0.2538, 0.3469], ["Ge", 0.7543, 0.0074, 0.3435], ["Si", 0.5011, 0.7483, 0.3463], ["Ge", 0.7449, 0.4984, 0.3484], ["Si", 0.1223, 0.125, 0.3018], ["Ge", 0.3778, 0.375, 0.3018], ["Si", 0.1223, 0.625, 0.3018], ["Ge", 0.3778, 0.875, 0.3018], ["Si", 0.6223, 0.125, 0.3018], ["Ge", 0.8778, 0.375, 0.3018], ["Si", 0.6223, 0.625, 0.3018], ["Ge", 0.8778, 0.875, 0.3018], ["Si", 0.0027, 0.0, 0.2586], ["Ge", 0.2472, 0.25, 0.2586], ["Si", 0.0027, 0.5, 0.2586], ["Ge", 0.2472, 0.75, 0.2586], ["Si", 0.5027, 0.0, 0.2586], ["Ge", 0.7472, 0.25, 0.2586], ["Si", 0.5027, 0.5, 0.2586], ["Ge", 0.7472, 0.75, 0.2586], ["Si", 0.1223, 0.375, 0.2155], ["Ge", 0.3778, 0.125, 0.2155], ["Si", 0.1223, 0.875, 0.2155], ["Ge", 0.3778, 0.625, 0.2155], ["Si", 0.6223, 0.375, 0.2155], ["Ge", 0.8778, 0.125, 0.2155], ["Si", 0.6223, 0.875, 0.2155], ["Ge", 0.8778, 0.625, 0.2155], ["Si", 0.0027, 0.25, 0.1724], ["Ge", 0.2472, 0.0, 0.1724], ["Si", 0.0027, 0.75, 0.1724], ["Ge", 0.2472, 0.5, 0.1724], ["Si", 0.5027, 0.25, 0.1724], ["Ge", 0.7472, 0.0, 0.1724], ["Si", 0.5027, 0.75, 0.1724], ["Ge", 0.7472, 0.5, 0.1724], ["Si", 0.1223, 0.125, 0.1293], ["Ge", 0.3778, 0.375, 0.1293], ["Si", 0.1223, 0.625, 0.1293], ["Ge", 0.3778, 0.875, 0.1293], ["Si", 0.6223, 0.125, 0.1293], ["Ge", 0.8778, 0.375, 0.1293], ["Si", 0.6223, 0.625, 0.1293], ["Ge", 0.8778, 0.875, 0.1293], ["Si", 0.0041, 0.9961, 0.0888], ["Ge", 0.2496, 0.2531, 0.0847], ["Si", 0.0002, 0.5048, 0.0847], ["Ge", 0.2562, 0.7397, 0.0853], ["Si", 0.5049, 0.9976, 0.0854], ["Ge", 0.7463, 0.2541, 0.0884], ["Si", 0.504, 0.4972, 0.0857], ["Ge", 0.7508, 0.7499, 0.0835], ["Si", 0.122, 0.3827, 0.0423], ["Ge", 0.3922, 0.1333, 0.0423], ["Si", 0.1231, 0.8677, 0.0475], ["Ge", 0.3867, 0.6134, 0.0386], ["Si", 0.629, 0.3777, 0.0431], ["Ge", 0.8806, 0.1289, 0.0505], ["Si", 0.618, 0.8694, 0.0401], ["Ge", 0.8896, 0.6342, 0.037], ["Si", 0.0177, 0.2318, 0.0075], ["Ge", 0.2399, 0.0103, 0.0096], ["Si", 0.0402, 0.7419, 0.9942], ["Ge", 0.2373, 0.5038, 0.9925], ["Si", 0.5407, 0.2323, 0.9995], ["Ge", 0.7444, 0.0192, 0.0067], ["Si", 0.5182, 0.727, 0.9939], ["Ge", 0.7376, 0.5208, 0.998], ["O", 0.254, 0.446, 0.9429], ["O", 0.6338, 0.1264, 0.9848], ["Dy", 0.7461, 0.3721, 0.801], ["O", 0.9031, 0.0389, 0.7807], ["Dy", 0.5275, 0.0819, 0.5191], ["Dy", 0.6492, 0.6738, 0.78], ["O", 0.1123, 0.9186, 0.8859], ["O", 0.5465, 0.4827, 0.9039], ["O", 0.0198, 0.8216, 0.8023], ["O", 0.942, 0.2979, 0.5812], ["Dy", 0.324, 0.3103, 0.5169], ["Dy", 0.6961, 0.6131, 0.9018], ["O", 0.876, 0.2034, 0.6604], ["Dy", 0.5177, 0.3433, 0.7424], ["Si", 0.9637, 0.4852, 0.8498], ["O", 0.7764, 0.7917, 0.9001], ["Dy", 0.1734, 0.3619, 0.7769], ["Si", 0.5366, 0.3382, 0.9118], ["O", 0.8288, 0.962, 0.8438], ["Dy", 0.2485, 0.7799, 0.9295], ["O", 0.9868, 0.4291, 0.8041], ["Si", 0.2456, 0.0621, 0.5765], ["Dy", 0.5368, 0.6031, 0.6645], ["O", 0.7497, 0.7247, 0.6365], ["Si", 0.9313, 0.8929, 0.7709], ["Si", 0.1702, 0.0411, 0.8622], ["O", 0.5682, 0.1975, 0.678], ["O", 0.9339, 0.5117, 0.4789], ["O", 0.7937, 0.3221, 0.7368], ["Dy", 0.7253, 0.3303, 0.6641], ["Dy", 0.0158, 0.2193, 0.5148], ["O", 0.5501, 0.4695, 0.7959], ["O", 0.8173, 0.4771, 0.8627], ["O", 0.8342, 0.2108, 0.8284], ["O", 0.0789, 0.0742, 0.6823], ["O", 0.3485, 0.4768, 0.5535], ["O", 0.8312, 0.2411, 0.4841], ["Si", 0.5964, 0.0507, 0.6877], ["Dy", 0.9264, 0.4982, 0.732], ["O", 0.1548, 0.6507, 0.9809], ["O", 0.1354, 0.5538, 0.7486], ["O", 0.5708, 0.198, 0.7891], ["Dy", 0.7692, 0.8238, 0.6954], ["O", 0.5182, 0.2786, 0.5342], ["Dy", 0.4125, 0.8246, 0.7298], ["O", 0.71, 0.0382, 0.7214], ["O", 0.2467, 0.9145, 0.5806], ["O", 0.9376, 0.5364, 0.5749], ["O", 0.6555, 0.2619, 0.9002], ["O", 0.4351, 0.7749, 0.9569], ["O", 0.2353, 0.9573, 0.9585], ["O", 0.3593, 0.6544, 0.6901], ["O", 0.782, 0.4713, 0.9484], ["O", 0.4795, 0.9384, 0.4683], ["O", 0.3685, 0.378, 0.45], ["Dy", 0.0593, 0.2092, 0.6295], ["Dy", 0.0323, 0.0349, 0.941], ["Dy", 0.9471, 0.6742, 0.6328], ["O", 0.961, 0.7724, 0.5478], ["Si", 0.9125, 0.0896, 0.8372], ["O", 0.1011, 0.0853, 0.564], ["Dy", 0.546, 0.7504, 0.5011], ["O", 0.9042, 0.1061, 0.8923], ["Dy", 0.9249, 0.1707, 0.7226], ["O", 0.3153, 0.7105, 0.8723], ["O", 0.2448, 0.4887, 0.8306], ["O", 0.1717, 0.1422, 0.8993], ["O", 0.9594, 0.2447, 0.9622], ["O", 0.4728, 0.9981, 0.7064], ["O", 0.6196, 0.1156, 0.4531], ["Dy", 0.2141, 0.3373, 0.8848], ["O", 0.5877, 0.9142, 0.5422], ["O", 0.3376, 0.106, 0.5399], ["Dy", 0.5498, 0.4579, 0.5614], ["O", 0.0296, 0.0248, 0.4812], ["O", 0.7971, 0.8313, 0.7683], ["O", 0.1972, 0.3723, 0.6378], ["O", 0.2635, 0.2443, 0.8215], ["O", 0.0215, 0.3924, 0.8839], ["Dy", 0.1728, 0.486, 0.5806], ["O", 0.547, 0.8713, 0.7836], ["Dy", 0.4325, 0.5373, 0.8484], ["O", 0.5653, 0.0048, 0.8579], ["Dy", 0.3772, 0.2826, 0.6497], ["O", 0.1836, 0.231, 0.4712], ["O", 0.4602, 0.7472, 0.6205], ["O", 0.0211, 0.812, 0.9504], ["Si", 0.8767, 0.4193, 0.598], ["O", 0.793, 0.5524, 0.778], ["O", 0.4927, 0.3053, 0.9593], ["Dy", 0.8507, 0.3065, 0.9086], ["O", 0.6314, 0.6405, 0.9767], ["O", 0.1503, 0.3298, 0.5449], ["O", 0.338, 0.7473, 0.7877], ["O", 0.9072, 0.6683, 0.6985], ["O", 0.0407, 0.8538, 0.6458], ["O", 0.4859, 0.4298, 0.6271], ["Dy", 0.8429, 0.6415, 0.5229], ["O", 0.6138, 0.457, 0.7014], ["Dy", 0.4344, 0.1579, 0.8362], ["Dy", 0.1002, 0.8876, 0.5285], ["O", 0.6441, 0.654, 0.5507], ["O", 0.7187, 0.7254, 0.4729], ["O", 0.9016, 0.4531, 0.6479], ["O", 0.8807, 0.8791, 0.4464], ["Si", 0.0861, 0.9286, 0.6862], ["O", 0.2704, 0.1368, 0.6188], ["O", 0.6479, 0.9646, 0.6503], ["O", 0.0501, 0.3221, 0.7265], ["O", 0.1176, 0.1224, 0.9992], ["Dy", 0.7217, 0.9867, 0.9005], ["O", 0.5133, 0.5486, 0.4816], ["O", 0.5992, 0.7307, 0.7154], ["O", 0.0604, 0.0822, 0.8313], ["O", 0.3371, 0.3626, 0.716], ["O", 0.2359, 0.7988, 0.4887], ["O", 0.5745, 0.681, 0.8479], ["Dy", 0.2205, 0.5174, 0.6888], ["O", 0.1559, 0.626, 0.6317], ["O", 0.1279, 0.6152, 0.448], ["O", 0.826, 0.9893, 0.9612], ["O", 0.0125, 0.6229, 0.8561], ["O", 0.2215, 0.8767, 0.6964], ["O", 0.7304, 0.4089, 0.5955], ["Dy", 0.4399, 0.8413, 0.8392], ["Dy", 0.9503, 0.805, 0.8692], ["Dy", 0.6222, 0.8271, 0.6001], ["O", 0.3014, 0.0006, 0.8448], ["Dy", 0.172, 0.6636, 0.8048], ["O", 0.4228, 0.3077, 0.8812], ["Dy", 0.27, 0.7866, 0.6351], ["Dy", 0.6767, 0.0149, 0.7892], ["O", 0.9804, 0.903, 0.723]]}, "structure_after_r2scan": {"lattice_angstrom": [[11.106, 0.0, 0.0], [0.0, 11.106, 0.0], [0.0, 0.0, 32.205]], "sites_fractional": [["Si", 0.9816, 0.9672, 0.4312], ["Ge", 0.2518, 0.2706, 0.4219], ["Si", 0.0073, 0.5318, 0.4362], ["Ge", 0.2329, 0.7302, 0.4336], ["Si", 0.529, 0.0134, 0.4289], ["Ge", 0.7476, 0.2199, 0.4374], ["Si", 0.4683, 0.4741, 0.437], ["Ge", 0.7613, 0.7732, 0.4249], ["Si", 0.1061, 0.3884, 0.388], ["Ge", 0.3811, 0.1228, 0.3887], ["Si", 0.1218, 0.8672, 0.3887], ["Ge", 0.3796, 0.6199, 0.3905], ["Si", 0.6212, 0.3695, 0.3967], ["Ge", 0.8833, 0.1194, 0.3892], ["Si", 0.6226, 0.8809, 0.3831], ["Ge", 0.8782, 0.6262, 0.3872], ["Si", 0.0009, 0.2499, 0.3453], ["Ge", 0.2463, 0.9978, 0.3461], ["Si", 0.0023, 0.7489, 0.3438], ["Ge", 0.2444, 0.503, 0.3452], ["Si", 0.5063, 0.2511, 0.3466], ["Ge", 0.7527, 0.004, 0.343], ["Si", 0.4994, 0.7469, 0.3451], ["Ge", 0.7427, 0.4952, 0.3479], ["Si", 0.1223, 0.125, 0.3018], ["Ge", 0.3778, 0.375, 0.3018], ["Si", 0.1223, 0.625, 0.3018], ["Ge", 0.3778, 0.875, 0.3018], ["Si", 0.6223, 0.125, 0.3018], ["Ge", 0.8778, 0.375, 0.3018], ["Si", 0.6223, 0.625, 0.3018], ["Ge", 0.8778, 0.875, 0.3018], ["Si", 0.0027, 0.0, 0.2586], ["Ge", 0.2472, 0.25, 0.2586], ["Si", 0.0027, 0.5, 0.2586], ["Ge", 0.2472, 0.75, 0.2586], ["Si", 0.5027, 0.0, 0.2586], ["Ge", 0.7472, 0.25, 0.2586], ["Si", 0.5027, 0.5, 0.2586], ["Ge", 0.7472, 0.75, 0.2586], ["Si", 0.1223, 0.375, 0.2155], ["Ge", 0.3778, 0.125, 0.2155], ["Si", 0.1223, 0.875, 0.2155], ["Ge", 0.3778, 0.625, 0.2155], ["Si", 0.6223, 0.375, 0.2155], ["Ge", 0.8778, 0.125, 0.2155], ["Si", 0.6223, 0.875, 0.2155], ["Ge", 0.8778, 0.625, 0.2155], ["Si", 0.0027, 0.25, 0.1724], ["Ge", 0.2472, 0.0, 0.1724], ["Si", 0.0027, 0.75, 0.1724], ["Ge", 0.2472, 0.5, 0.1724], ["Si", 0.5027, 0.25, 0.1724], ["Ge", 0.7472, 0.0, 0.1724], ["Si", 0.5027, 0.75, 0.1724], ["Ge", 0.7472, 0.5, 0.1724], ["Si", 0.1223, 0.125, 0.1293], ["Ge", 0.3778, 0.375, 0.1293], ["Si", 0.1223, 0.625, 0.1293], ["Ge", 0.3778, 0.875, 0.1293], ["Si", 0.6223, 0.125, 0.1293], ["Ge", 0.8778, 0.375, 0.1293], ["Si", 0.6223, 0.625, 0.1293], ["Ge", 0.8778, 0.875, 0.1293], ["Si", 0.0014, 0.9987, 0.0884], ["Ge", 0.2468, 0.2537, 0.0847], ["Si", 0.9973, 0.5061, 0.0845], ["Ge", 0.2528, 0.7428, 0.0852], ["Si", 0.5023, 0.9984, 0.085], ["Ge", 0.7456, 0.2549, 0.0882], ["Si", 0.5011, 0.4988, 0.0859], ["Ge", 0.748, 0.7516, 0.0831], ["Si", 0.115, 0.3804, 0.0419], ["Ge", 0.3862, 0.1322, 0.0418], ["Si", 0.1202, 0.8716, 0.0465], ["Ge", 0.3829, 0.6163, 0.0389], ["Si", 0.6245, 0.3777, 0.0433], ["Ge", 0.8769, 0.1289, 0.0489], ["Si", 0.6149, 0.8705, 0.039], ["Ge", 0.8827, 0.6334, 0.0359], ["Si", 0.0103, 0.2319, 0.0046], ["Ge", 0.234, 0.0135, 0.0069], ["Si", 0.0328, 0.7455, 0.9946], ["Ge", 0.2291, 0.509, 0.9951], ["Si", 0.5344, 0.2331, 0.0004], ["Ge", 0.7392, 0.0208, 0.005], ["Si", 0.5134, 0.7269, 0.9933], ["Ge", 0.7301, 0.5174, 0.9967], ["O", 0.2416, 0.4558, 0.9443], ["O", 0.6314, 0.1327, 0.9843], ["Dy", 0.7245, 0.3517, 0.7957], ["O", 0.8957, 0.0396, 0.7785], ["Dy", 0.5207, 0.0687, 0.5215], ["Dy", 0.6094, 0.6456, 0.7808], ["O", 0.0999, 0.9224, 0.8839], ["O", 0.5278, 0.4814, 0.9064], ["O", 0.0102, 0.8198, 0.8007], ["O", 0.9477, 0.3286, 0.5885], ["Dy", 0.3161, 0.2948, 0.5178], ["Dy", 0.6819, 0.6053, 0.9003], ["O", 0.8675, 0.1948, 0.6582], ["Dy", 0.4549, 0.3266, 0.7561], ["Si", 0.9361, 0.4777, 0.848], ["O", 0.7668, 0.7847, 0.8972], ["Dy", 0.1472, 0.3588, 0.7797], ["Si", 0.5137, 0.3374, 0.9127], ["O", 0.8228, 0.9565, 0.841], ["Dy", 0.2407, 0.7797, 0.931], ["O", 0.959, 0.4172, 0.803], ["Si", 0.24, 0.0349, 0.5741], ["Dy", 0.4809, 0.5587, 0.6741], ["O", 0.7607, 0.7638, 0.6316], ["Si", 0.9243, 0.8923, 0.7681], ["Si", 0.1601, 0.0424, 0.8607], ["O", 0.5425, 0.1688, 0.6714], ["O", 0.9299, 0.5104, 0.4776], ["O", 0.7962, 0.3091, 0.7346], ["Dy", 0.6973, 0.3019, 0.6714], ["Dy", 0.0234, 0.1847, 0.5073], ["O", 0.5121, 0.4711, 0.7993], ["O", 0.791, 0.4668, 0.8608], ["O", 0.8232, 0.2082, 0.8289], ["O", 0.0791, 0.069, 0.6787], ["O", 0.3227, 0.4561, 0.555], ["O", 0.8387, 0.2237, 0.4814], ["Si", 0.5604, 0.0322, 0.6907], ["Dy", 0.9027, 0.4958, 0.7313], ["O", 0.1466, 0.6533, 0.9814], ["O", 0.1123, 0.5456, 0.7518], ["O", 0.5722, 0.197, 0.7921], ["Dy", 0.7306, 0.8113, 0.6967], ["O", 0.5055, 0.2687, 0.5373], ["Dy", 0.3941, 0.8155, 0.7301], ["O", 0.6882, 0.0223, 0.7178], ["O", 0.2482, 0.8873, 0.5783], ["O", 0.8895, 0.5477, 0.5814], ["O", 0.6254, 0.2568, 0.8963], ["O", 0.4294, 0.7726, 0.9558], ["O", 0.2315, 0.9623, 0.9554], ["O", 0.3121, 0.6333, 0.6927], ["O", 0.7672, 0.4627, 0.9469], ["O", 0.4812, 0.9369, 0.4681], ["O", 0.3649, 0.3704, 0.4492], ["Dy", 0.0498, 0.1863, 0.6218], ["Dy", 0.0214, 0.0336, 0.9392], ["Dy", 0.9329, 0.6766, 0.637], ["O", 0.9735, 0.7503, 0.5352], ["Si", 0.9035, 0.087, 0.8345], ["O", 0.0949, 0.0509, 0.5594], ["Dy", 0.5252, 0.7417, 0.5012], ["O", 0.8954, 0.099, 0.8899], ["Dy", 0.9327, 0.1685, 0.7186], ["O", 0.2951, 0.7098, 0.8723], ["O", 0.2145, 0.4791, 0.8355], ["O", 0.162, 0.1484, 0.8961], ["O", 0.951, 0.2435, 0.9591], ["O", 0.4488, 0.0051, 0.7214], ["O", 0.6196, 0.1134, 0.4525], ["Dy", 0.19, 0.3478, 0.8911], ["O", 0.5622, 0.898, 0.5464], ["O", 0.3289, 0.0838, 0.5369], ["Dy", 0.5245, 0.4478, 0.5686], ["O", 0.0428, 0.0018, 0.4756], ["O", 0.7894, 0.8349, 0.7653], ["O", 0.1741, 0.3423, 0.6361], ["O", 0.3059, 0.2559, 0.8026], ["O", 0.9966, 0.3888, 0.883], ["Dy", 0.137, 0.4515, 0.5809], ["O", 0.54, 0.8485, 0.783], ["Dy", 0.4057, 0.5341, 0.8535], ["O", 0.5582, 0.9928, 0.8549], ["Dy", 0.3554, 0.2551, 0.6528], ["O", 0.1798, 0.2253, 0.468], ["O", 0.4407, 0.6909, 0.6231], ["O", 0.0152, 0.8136, 0.9501], ["Si", 0.8539, 0.4258, 0.6081], ["O", 0.7621, 0.5382, 0.7756], ["O", 0.4776, 0.3017, 0.9605], ["Dy", 0.828, 0.2962, 0.9057], ["O", 0.6252, 0.6391, 0.9756], ["O", 0.1416, 0.2845, 0.5471], ["O", 0.3241, 0.7381, 0.7879], ["O", 0.8782, 0.6728, 0.701], ["O", 0.0516, 0.8418, 0.6454], ["O", 0.461, 0.4018, 0.6303], ["Dy", 0.8322, 0.6327, 0.5223], ["O", 0.5754, 0.4159, 0.7119], ["Dy", 0.4363, 0.1583, 0.8406], ["Dy", 0.1166, 0.8621, 0.5222], ["O", 0.618, 0.6411, 0.5512], ["O", 0.7052, 0.7257, 0.4738], ["O", 0.8848, 0.4641, 0.6566], ["O", 0.8702, 0.8797, 0.4433], ["Si", 0.0889, 0.9242, 0.6851], ["O", 0.2596, 0.1126, 0.6157], ["O", 0.5778, 0.9249, 0.6564], ["O", 0.0469, 0.3288, 0.7228], ["O", 0.112, 0.1251, 0.9955], ["Dy", 0.7141, 0.9748, 0.8973], ["O", 0.5017, 0.5477, 0.4779], ["O", 0.5676, 0.7022, 0.7148], ["O", 0.0543, 0.0893, 0.8284], ["O", 0.309, 0.3568, 0.7119], ["O", 0.2675, 0.7794, 0.4842], ["O", 0.5517, 0.674, 0.8502], ["Dy", 0.1728, 0.4823, 0.6882], ["O", 0.1318, 0.5984, 0.6301], ["O", 0.1252, 0.6132, 0.4461], ["O", 0.8161, 0.9899, 0.9584], ["O", 0.9847, 0.6161, 0.8524], ["O", 0.2238, 0.873, 0.6954], ["O", 0.7109, 0.3924, 0.6068], ["Dy", 0.427, 0.8362, 0.8381], ["Dy", 0.9412, 0.8013, 0.8671], ["Dy", 0.5917, 0.7951, 0.6019], ["O", 0.2932, 0.0077, 0.8439], ["Dy", 0.1531, 0.6585, 0.8045], ["O", 0.3947, 0.3135, 0.8834], ["Dy", 0.2512, 0.753, 0.6367], ["Dy", 0.6646, 0.9985, 0.7865], ["O", 0.9858, 0.9036, 0.7223]]}, "definitions": "The barrier for holes is the channel's valence edge less the insulator's, and that for electrons is the insulator's conduction edge less the channel's. By our own rule, the glass's valence edge passes over one filled level for every 20 anions, which in oxides usually puts it 0.2 to 0.7 eV under the highest, and with nitrogen can put it further. Its conduction edge passes over up to as many empty levels that are spread over fewer than ten atoms.", "run_times": ["r²SCAN and HSE06 on the channel's crystal in our DFT code (8 atoms): 40 s on 16 vCPUs (AMD EPYC).", "melt, quench and vibrations of the glass with PET-MAD, 6 runs (104 atoms): 2,718 to 3,386 s each on 4 vCPUs (AMD EPYC).", "r²SCAN relaxation of the glass in our DFT code, 6 runs (104 atoms): 102 to 587 s each on 16 vCPUs (AMD EPYC, Intel Xeon).", "levels of the glass in our DFT code, once with HSE06 and twice with dielectric-dependent PBE0, 6 runs (104 atoms): 257 to 673 s each on 16 vCPUs (AMD EPYC, Intel Xeon).", "melt and quench of the insulator on the channel with PET-MAD, 10 runs (221 atoms): 556 to 2,001 s each on 16 vCPUs (AMD EPYC, Intel Xeon).", "r²SCAN relaxation of the stack in our DFT code, 10 runs (221 atoms): 196 to 421 s each on 16 vCPUs (AMD EPYC, Intel Xeon)."]}